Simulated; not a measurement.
{"formula": "Ag2W2O7", "space_group": "P-1", "property": "point defect", "of": {"defect": "Tb on Ag's site", "site": ["Ag", "2i", 0.2237, 0.835, 0.539]}, "method": {"name": "HSE06 supercell at one k-point, with the atoms held where r²SCAN left them after a search in PBEsol, and corrected for its size, with the 4f electrons of Tb held in the core, as many as Tb³⁺ has", "program": "VASP 6.6.1, with our DFT code for the band gap and the permittivities, and pydefect 0.10.1 for the correction", "known_error": "This sort of defect wasn't checked systematically, but donors' levels deeper than 0.1 eV were 0.3 eV from measured ones on average, and anion vacancies' 0.5 eV; any level at which the 4f shell of Tb gains or loses an electron is missing, and so is any charge that needs one."}, "notes": ["Charges from +2 to 0 were calculated, in a supercell of 88 atoms whose images lie 10.1 Å apart. There, at one mean-value k-point, away from Γ, VASP relaxed twelve defect structures with PBEsol, and then, with r²SCAN, the best at each charge that the defect held. A relaxation stops, often at its first step in the second functional, once it is predicted to gain under 4 meV more in the first or 8 meV in the second, and that gain is counted. One that runs out of steps may have up to 50 meV left. The size correction (after Kumagai and Oba) uses a static permittivity of 10 to 21 by axis. Of two sites it is on the one that is lowest at a charge of +2, by 0.12 eV in PBEsol. Its other charges were started only there, and on another site its levels may differ.", "Only the nearest neighbours are listed, so longer bonds may be left out.", "In such a compound of W, HSE06's gap may be too wide as well as too narrow, and the levels' depths err with it.", "The remaining notes are on the crystal's structure and ground state.", "r²SCAN puts Cu's and Ag's filled d levels too high, so such a compound's gap is typically 0.8 to 1.5 eV too narrow, and can close."], "caution": "Some of these results are doubtful; see the notes after them.", "values": {"host_band_gap_eV": 2.86, "stable_charges": [2, 0], "further_charges_may_be_stable": true, "transition_levels": [{"charges": "+2/0", "above_valence_band_eV": 2.23, "below_conduction_band_eV": 0.62}]}, "structure": {"cell": {"a": 6.014, "b": 7.084, "c": 7.605, "alpha": 72.55, "beta": 85.53, "gamma": 76.52}, "sites": [["Ag", "2i", 0.2212, 0.2132, 0.2452], ["Ag", "2i", 0.2237, 0.835, 0.539], ["W", "2i", 0.2321, 0.2465, 0.7239], ["W", "2i", 0.2254, 0.7906, 0.046], ["O", "2i", 0.0733, 0.7865, 0.2954], ["O", "2i", 0.1075, 0.1426, 1.0018], ["O", "2i", 0.1654, 0.5052, 0.6983], ["O", "2i", 0.2771, 0.5361, 0.0686], ["O", "2i", 0.2987, 0.9016, 0.8046], ["O", "2i", 0.3424, 0.2271, 0.5051], ["O", "2i", 0.482, 0.816, 0.1536]], "relaxed_in": "r²SCAN", "starting_structure": "a measured one from the Crystallography Open Database"}, "ground_state": {"method": "r²SCAN", "program": "our DFT code", "energy_above_hull_meV_per_atom": 0, "magnetic_order": "none"}, "notes_on_the_results": {"notes": ["VASP then ran HSE06 on three of the defect's structures and on the perfect cell, with the atoms held. Those are the states that were stable in r²SCAN or might become so, and the hybrid hasn't tested any other charge. The valence-band top is the perfect cell's highest level, moved by r²SCAN's step from its k-point to the true top, and the gap of 2.9 eV is HSE06's by our DFT code. These values leave out spin–orbit coupling, which narrows the ground state's gap by 0.03 eV.", "As the Fermi level rises through the gap, the defect's charge goes from +2 to 0. (+2/0) lies 2.23 eV above the valence-band top and 0.62 eV below the conduction-band bottom. It takes more than one electron at once, but there the charge +1 lies 0.03 eV higher, so near that a negative U isn't shown. No negative state was found to be stable in the gap.", "Counting from the valence-band top, the study from r²SCAN's energies, in the same gap, has (+2/+1) at 2.16 eV; (+1/0) at 2.26 eV. That study's energy at a charge of +1 isn't plain r²SCAN's, whose self-interaction tends to spread a carrier. The trapped electron's energy is taken from its orbital, as calculated in the same structure without that carrier. Not all of that study's levels are settled.", "At a charge of +2, it has 6 O at 2.22 to 2.52 Å, where Ag had 4 O at 2.27 to 2.56 Å, and lies 0.5 Å off the site, and one O atom has moved 0.7 Å towards the defect's site. At a charge of 0, it has 6 O at 2.16 to 2.47 Å, where Ag had 4 O at 2.27 to 2.56 Å, and lies 0.7 Å off the site, and one O atom has moved 0.8 Å towards the defect's site.", "At a charge of +1, HSE06 leaves a force of 0.7 eV/Å, net of any in the perfect cell, on an atom of a localised state that misses being stable by 0.03 eV, so that state might gain up to some tenths of an eV by relaxing. With self-interaction taken out, the study in r²SCAN traps an electron 0.70 eV from the conduction-band bottom, at a charge of +1. Methods can differ by half an eV or more on such a carrier, even on one structure.", "The 4f electrons of Tb are held in the core, so any band edge, level or trapping that they would bring is left out. No run was made at a negative charge, since the search stops where PBEsol shows no level of the defect's own for more electrons, so such a state isn't ruled out.", "The remaining notes are on the crystal's structure and ground state.", "The crystal's relaxation moved far from the starting structure."]}, "run_times": {"this_property": ["Our DFT code, r²SCAN single point (22 atoms, 36 k-points): 13 s on 4 vCPUs (Intel Xeon 6975P-C).", "Our DFT code, HSE06 single point with band energies (22 atoms, 36 k-points, bands at 1 k-point): 2.8 min on 16 vCPUs (AMD EPYC).", "Our DFT code, r²SCAN single point with band energies (22 atoms, 72 k-points, bands at 4 k-points): 19 s on 4 vCPUs (AMD EPYC 9R45).", "Our DFT code, r²SCAN DFPT Γ-point phonons, permittivity and Born charges with their ground state (22 atoms, 60 k-points, further k-points of its own for the field's response): 10 s on one H100 GPU.", "pydefect, finite-size charge corrections, 18 runs: 2 to 9 s each on 4 vCPUs (AMD EPYC), summing to 80 s.", "Its runs, timed or not, include those on the perfect crystal, and the semilocal search for the defect's structures."]}}